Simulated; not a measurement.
{"material": "amorphous SiO₂/largely crystalline HfO₂ with an oxide layer of Pr, at 3.6×10¹⁴ cations/cm²", "family": "thinner and thicker dipole layers between amorphous silica and largely crystalline hafnia", "design": {"dopant": "Pr", "codopant": null, "share": 50, "cations": 4}, "added_cations_1e14_per_cm2": {"Pr": 3.63}, "method": "Learned potentials made this structure. NEP89 quenched the two films, and PET-MAD relaxed them, and then, with every mass set to 25 u, melted the middle of the stack at 5000 K, held it at 3200 K for 4.5 ps, cooled it to 1400 K in 9 ps and then to 100 K, and relaxed it. r²SCAN in our DFT code at 500 eV (PAW, Γ point, dipole correction) then relaxed it for up to 12 steps, towards 0.12 eV/Å. Atoms tagged 0 stayed where the potentials put them, and those tagged 2 moved as one body. The undoped stacks' and crystalline oxides' values were calculated beforehand in our DFT code, with the same PAW files. A threshold shift is the vacuum step of a blank, which is the same stack with a layer of HfO₂, less this stack's. The learned potential is poor for open 4f shells, so it melted La in place of Pr, and only the DFT relaxation tells the two apart. There Pr is trivalent, with its 4f electrons held in the core, so their levels are left out of the gap. The blank's layer has as many cations as this one. What HSE06 adds to the blank is taken from a blank with eight. No cell was tested for whether bonds still join the silica to the hafnia.", "check_against_measurements": "At this dose the method failed its check. With La, Al and Y, mean shifts from the blank were 0.165 V off, where predicting no shift gives 0.166, though the three came out in the measured order. From the stack with no layer, which wasn't the check's zero, they were 0.05 V off. The measured values were interpolated or scaled from other doses, and the other elements and quantities are unchecked at this one. No measured shift was compared for Pr.", "limits": "There is no silicon channel, gate metal or fixed charge, and the layer was put at the interface by hand. The potentials have no explicit long-range electrostatics. PET-MAD's energies favour large dipoles more than r²SCAN's do, so it probably exaggerates differences between layers. The slab's free faces can set its gap. The melt's height is fixed by an assumed volume for each oxide, which the added thickness mostly repeats.", "note": "This is one small glass. Its step scatters from glass to glass by 0.6 to 1.2 V, depending on the layer, so only the mean of many is a prediction. A state's shares are as our DFT code divides it among the atoms, and another division would give other shares.", "caution": "Some of these results are doubtful; see the notes after them.", "zero_of_the_shifts": "The blank only adds HfO₂ to HfO₂, which should shift nothing, yet its vacuum step lies 0.21 ± 0.05 V from that of the stack with no layer, for an unknown cause. So the zero of these shifts is unsure by about that much, and those from the blank were mostly more negative than the measured ones.", "threshold_shift_of_all_cells_V": {"mean": -0.309, "standard_error": 0.072, "cells": 127, "mean_from_the_stack_with_no_layer": -0.095}, "r2SCAN": {"vacuum_step_hafnia_less_silica_eV": -1.59, "slab_gap_eV": 3.881, "highest_filled_state_shares": {"O": 0.95, "Si": 0.0, "Hf": 0.04, "Pr": 0.01}, "lowest_empty_state_shares": {"O": 0.42, "Si": 0.0, "Hf": 0.51, "Pr": 0.07}, "threshold_shift_V": -0.116, "largest_force_left_eV_per_angstrom": 0.113, "dopants": {"Pr": {"effective_coordination_number": 5.91, "oxygen_bond_angstrom": 2.465, "share_of_its_oxygens_on_Si": 0.33, "share_of_its_oxygens_on_Hf": 0.81}}, "Si_O_Si_bridges": 42, "oxygens_on_one_Si": 12, "O_O_bonds": 0}, "structure_from_the_learned_potentials": {"cell_angstrom": [10.5, 10.5, 28.0], "elements": "O O O O O Si Si O Si Si Si Si O O O O O O Si O O O Si O Si Si O Si Si O O O O O O Si O O O O Si O O O O Si Si Si O O O Si Si Si O O O O O O O Si O O O Si O O Si Si O O Hf Hf O Hf Hf O Hf O O O O O Hf O O O O Hf O O Hf Hf Hf Hf Hf O Hf O O Hf Hf O O O O O O O O Hf O O Hf O Hf O O O O O Hf O O Hf O O O O O Hf O O O O Hf O Hf O O O Hf O O O Pr O O Pr O Pr Pr O", "tags": "1110001010101101001111000100110001011100111010110101001111011100011100002121211222111211111221211111222121112222222222212111111221222111211212221111111111", "positions_angstrom": [[6.831, 0.809, 11.113], [1.672, 7.722, 10.076], [9.245, 1.792, 11.58], [3.056, 2.138, 5.283], [9.836, 2.84, 7.576], [6.588, 8.017, 8.532], [9.74, 6.7, 14.697], [6.633, 6.939, 7.328], [3.042, 8.265, 9.423], [5.746, 5.693, 6.84], [3.333, 5.82, 12.412], [9.728, 3.36, 6.021], [9.08, 9.928, 10.499], [4.873, 1.423, 18.308], [7.892, 8.933, 8.378], [1.504, 1.965, 11.995], [4.562, 0.267, 6.45], [6.863, 2.815, 7.516], [6.055, 6.237, 11.064], [10.373, 3.99, 11.544], [6.981, 4.992, 10.67], [6.32, 7.408, 9.979], [1.737, 2.535, 6.117], [1.404, 1.349, 7.193], [3.181, 6.99, 6.696], [0.376, 7.007, 9.412], [0.522, 5.616, 8.525], [4.098, 9.515, 7.317], [8.347, 0.414, 11.583], [4.7, 9.4, 13.462], [2.936, 9.624, 8.468], [5.341, 8.984, 8.206], [10.031, 4.957, 6.146], [3.396, 4.732, 13.624], [1.696, 6.51, 6.295], [0.181, 2.396, 11.17], [3.96, 8.583, 10.75], [3.267, 7.36, 12.965], [3.284, 7.019, 8.33], [5.412, 4.876, 8.202], [2.828, 1.102, 12.358], [0.515, 1.924, 9.661], [4.49, 5.747, 11.287], [1.871, 3.975, 6.885], [1.926, 5.515, 11.676], [6.883, 3.196, 5.921], [0.445, 6.344, 17.123], [0.351, 5.54, 11.808], [3.531, 8.483, 6.194], [8.898, 8.086, 14.698], [0.426, 2.668, 5.161], [3.627, 8.834, 12.345], [5.512, 3.273, 8.316], [0.095, 1.511, 8.148], [10.229, 8.281, 8.667], [6.567, 6.716, 12.545], [10.076, 6.449, 10.715], [9.94, 1.018, 15.286], [6.562, 4.777, 5.792], [4.167, 1.373, 11.481], [1.244, 2.891, 15.44], [9.222, 9.529, 8.943], [9.449, 0.382, 8.051], [4.343, 6.039, 6.116], [8.344, 2.953, 5.313], [5.688, 1.983, 11.283], [5.563, 2.756, 9.852], [7.232, 7.512, 16.952], [0.892, 5.282, 6.987], [4.426, 1.811, 6.074], [4.299, 2.592, 7.497], [5.72, 2.302, 5.226], [7.463, 1.755, 22.409], [0.512, 3.443, 18.767], [2.21, 0.612, 22.828], [0.499, 8.648, 18.679], [3.962, 1.762, 22.409], [5.036, 9.442, 16.506], [4.041, 10.146, 18.106], [2.207, 5.865, 22.836], [0.46, 3.015, 20.83], [9.21, 8.305, 22.778], [3.562, 4.178, 16.899], [8.558, 2.954, 14.142], [3.86, 3.095, 18.681], [5.715, 0.611, 22.832], [2.003, 2.014, 18.27], [0.413, 9.708, 17.056], [1.75, 6.995, 17.907], [9.631, 3.311, 15.747], [9.131, 4.152, 19.218], [0.458, 5.54, 21.022], [3.958, 7.015, 22.406], [6.607, 2.884, 14.781], [9.211, 9.673, 21.3], [3.144, 3.351, 15.008], [7.449, 8.931, 18.259], [5.27, 6.395, 18.386], [8.514, 10.197, 15.009], [7.679, 3.207, 16.633], [9.208, 5.863, 22.839], [0.459, 1.758, 22.409], [5.711, 9.676, 21.303], [0.353, 4.73, 17.157], [5.71, 5.867, 22.836], [5.754, 3.844, 19.049], [4.022, 6.776, 15.783], [2.314, 9.563, 19.101], [7.462, 0.29, 21.011], [5.709, 3.054, 22.783], [9.211, 3.05, 22.792], [2.209, 9.679, 21.3], [2.207, 8.306, 22.772], [0.459, 8.266, 20.819], [7.461, 7.012, 22.408], [0.459, 0.293, 21.014], [9.21, 4.422, 21.317], [7.469, 3.013, 20.83], [5.706, 8.308, 22.778], [0.596, 6.855, 15.588], [3.961, 8.267, 20.82], [6.328, 4.816, 14.664], [1.059, 0.996, 16.642], [2.297, 4.422, 19.219], [2.995, 0.384, 16.37], [4.668, 0.249, 15.035], [9.777, 7.056, 18.0], [7.465, 8.262, 20.822], [3.959, 5.54, 21.023], [3.207, 1.514, 13.885], [3.963, 0.293, 21.016], [5.71, 4.428, 21.314], [2.212, 3.053, 22.784], [8.43, 10.256, 13.026], [6.667, 0.669, 14.83], [2.475, 10.007, 12.318], [0.458, 7.014, 22.406], [7.84, 10.397, 17.058], [3.627, 6.131, 17.495], [9.209, 0.606, 22.83], [9.204, 9.479, 19.216], [7.462, 5.539, 21.022], [2.207, 4.426, 21.312], [3.962, 3.015, 20.827], [9.013, 5.374, 15.327], [5.781, 9.624, 19.133], [7.354, 5.459, 17.983], [10.199, 6.079, 13.203], [6.128, 2.819, 12.627], [5.946, 7.194, 14.801], [10.008, 2.185, 17.545], [7.936, 4.657, 12.584], [7.372, 1.96, 18.604], [4.816, 2.323, 15.538]]}, "structure_after_r2SCAN": {"cell_angstrom": [10.5, 10.5, 28.0], "elements": "O O O O O Si Si O Si Si Si Si O O O O O O Si O O O Si O Si Si O Si Si O O O O O O Si O O O O Si O O O O Si Si Si O O O Si Si Si O O O O O O O Si O O O Si O O Si Si O O Hf Hf O Hf Hf O Hf O O O O O Hf O O O O Hf O O Hf Hf Hf Hf Hf O Hf O O Hf Hf O O O O O O O O Hf O O Hf O Hf O O O O O Hf O O Hf O O O O O Hf O O O O Hf O Hf O O O Hf O O O Pr O O Pr O Pr Pr O", "tags": "1110001010101101001111000100110001011100111010110101001111011100011100002121211222111211111221211111222121112222222222212111111221222111211212221111111111", "positions_angstrom": [[6.932, 0.688, 10.999], [1.646, 7.745, 10.068], [9.361, 1.582, 11.577], [3.056, 2.138, 5.283], [9.836, 2.84, 7.576], [6.588, 8.017, 8.532], [9.843, 6.395, 14.64], [6.633, 6.939, 7.328], [3.021, 8.25, 9.396], [5.746, 5.693, 6.84], [3.379, 5.651, 12.251], [9.728, 3.36, 6.021], [9.204, 9.783, 10.442], [5.153, 0.827, 18.012], [7.892, 8.933, 8.378], [1.607, 1.849, 11.945], [4.562, 0.267, 6.45], [6.863, 2.815, 7.516], [6.086, 6.123, 10.991], [10.37, 3.848, 11.444], [7.066, 4.921, 10.606], [6.378, 7.365, 9.979], [1.737, 2.535, 6.117], [1.404, 1.349, 7.193], [3.181, 6.99, 6.696], [0.369, 6.998, 9.397], [0.522, 5.616, 8.525], [4.098, 9.515, 7.317], [8.429, 0.241, 11.506], [4.801, 9.182, 13.29], [2.936, 9.624, 8.468], [5.341, 8.984, 8.206], [10.031, 4.957, 6.146], [3.546, 4.536, 13.423], [1.696, 6.51, 6.295], [0.246, 2.261, 11.155], [4.009, 8.463, 10.671], [3.302, 7.177, 12.868], [3.284, 7.019, 8.33], [5.412, 4.876, 8.202], [2.913, 0.925, 12.251], [0.581, 1.867, 9.636], [4.5, 5.642, 11.089], [1.871, 3.975, 6.885], [1.941, 5.368, 11.562], [6.883, 3.196, 5.921], [0.511, 5.918, 16.978], [0.366, 5.386, 11.698], [3.531, 8.483, 6.194], [9.054, 7.798, 14.605], [0.426, 2.668, 5.161], [3.663, 8.656, 12.251], [5.512, 3.273, 8.316], [0.095, 1.511, 8.148], [10.243, 8.222, 8.556], [6.462, 6.493, 12.555], [10.094, 6.394, 10.695], [10.124, 0.696, 15.032], [6.562, 4.777, 5.792], [4.258, 1.184, 11.376], [1.476, 2.552, 15.242], [9.263, 9.483, 8.871], [9.449, 0.382, 8.051], [4.343, 6.039, 6.116], [8.344, 2.953, 5.313], [5.768, 1.839, 11.196], [5.59, 2.701, 9.829], [7.303, 7.023, 16.671], [0.892, 5.282, 6.987], [4.426, 1.811, 6.074], [4.299, 2.592, 7.497], [5.72, 2.302, 5.226], [7.734, 1.196, 22.132], [0.757, 2.965, 18.511], [2.482, 0.052, 22.552], [0.738, 8.254, 18.413], [4.234, 1.202, 22.132], [5.262, 8.956, 16.147], [4.339, 9.544, 17.828], [2.479, 5.306, 22.56], [0.731, 2.455, 20.553], [9.482, 7.745, 22.501], [3.778, 3.695, 16.739], [8.715, 2.746, 13.937], [4.152, 2.497, 18.402], [5.986, 0.052, 22.555], [2.242, 1.53, 18.014], [0.647, 9.304, 16.777], [1.783, 6.491, 17.857], [9.863, 2.886, 15.517], [9.359, 3.619, 18.949], [0.729, 4.981, 20.745], [4.229, 6.456, 22.13], [6.8, 2.548, 14.655], [9.482, 9.113, 21.023], [3.35, 3.124, 14.819], [7.762, 8.33, 18.025], [5.448, 5.814, 18.173], [8.688, 9.845, 14.854], [7.94, 2.714, 16.434], [9.479, 5.304, 22.563], [0.731, 1.198, 22.133], [5.983, 9.117, 21.027], [0.52, 4.303, 16.956], [5.981, 5.308, 22.559], [6.036, 3.25, 18.75], [3.833, 6.289, 15.841], [2.588, 9.046, 18.827], [7.734, -0.27, 20.735], [5.981, 2.494, 22.507], [9.482, 2.49, 22.515], [2.481, 9.119, 21.023], [2.478, 7.747, 22.496], [0.731, 7.707, 20.543], [7.732, 6.453, 22.132], [0.731, -0.266, 20.737], [9.481, 3.863, 21.04], [7.741, 2.453, 20.554], [5.978, 7.748, 22.502], [0.731, 6.506, 15.476], [4.232, 7.708, 20.544], [6.454, 4.504, 14.784], [1.316, 0.581, 16.357], [2.588, 3.934, 18.952], [3.238, -0.09, 16.173], [4.853, -0.032, 14.857], [9.812, 6.677, 17.787], [7.736, 7.702, 20.545], [4.23, 4.98, 20.747], [3.356, 1.269, 13.771], [4.235, -0.266, 20.739], [5.982, 3.868, 21.037], [2.483, 2.493, 22.507], [8.466, 9.982, 12.897], [6.857, 0.392, 14.742], [2.515, 9.837, 12.238], [0.73, 6.455, 22.129], [8.049, 9.876, 16.874], [3.679, 5.558, 17.571], [9.48, 0.047, 22.553], [9.472, 9.075, 18.969], [7.733, 4.98, 20.746], [2.479, 3.866, 21.036], [4.233, 2.456, 20.55], [9.142, 5.058, 15.277], [6.06, 9.018, 18.85], [7.514, 4.892, 17.539], [10.204, 5.816, 13.12], [6.222, 2.654, 12.552], [5.734, 6.869, 14.831], [10.264, 1.702, 17.313], [7.929, 4.575, 12.602], [7.689, 1.415, 18.375], [4.984, 2.017, 15.359]]}, "notes_on_the_results": {"known_limit": "Where our DFT code holds a lanthanide's 4f shell in the core, it uses pslibrary's PAW files with an added f projector. That projector was set by agreement with VASP, so a repeat in VASP isn't wholly independent. "}, "run_times": ["melt and quench of 2 cells with the learned potential PET-MAD, 64 runs (154 atoms): 2,975 to 7,373 s each on 4 vCPUs (AMD EPYC, Intel Xeon).", "r²SCAN relaxation in our DFT code, 128 runs (154 atoms): 126 to 710 s each on 16 vCPUs (AMD EPYC, Intel Xeon).", "HSE06 single point in our DFT code, 4 runs (154 atoms): 412 to 942 s each on 16 vCPUs (AMD EPYC, Intel Xeon)."]}